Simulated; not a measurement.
{"formula": "Ag4Sn", "space_group": "I4/m", "property": "optical response and colour of a metal", "method": {"name": "r²SCAN", "program": "dft", "known_error": "In our tests on 21 metals, its reflectance near 633 nm missed the measured one by 4 percentage points in the median, but by 19 to 28 in copper, TiN and AuAl₂, and in an earlier test by 38 in VN."}, "notes": ["The spectrum is that of independent particles, without local fields or spin–orbit coupling. The free electrons' damping isn't calculated, but taken as 0.1 eV. The transitions between bands are smeared by 0.1 eV, and their lifetimes, which would smooth peaks and dips, are left out.", "A reflectance is a flat surface's at normal incidence, and the colour is that of its mirror reflection in daylight. They and ε are means over polarisations. The film is free-standing and has that mean ε, and the sunlight is AM1.5G. The sphere is far smaller than the wavelength, and a value for a range is a mean over photon energy.", "r²SCAN puts the filled d bands of Ag too high, so any transitions from them begin too low, in a true metal by some tenths of an eV.", "The lowest plasmon is taken as the first energy at which ε₁ rises through zero with an ε₂ under 2, or under 5 if that zero is sharp.", "The remaining notes are on the crystal's structure and ground state.", "r²SCAN puts grey tin, the reference for Sn, about 0.1 eV per atom too far below white tin, the metal (against the real difference in Mehl et al., arXiv:2010.07168). So a metal's formation energy can be about 0.1 eV too high for each Sn atom, as our fit to measured intermetallics also finds, with a wide scatter. That changes its energy above the hull only where elemental Sn is a competing phase."], "values": {"unscreened_plasma_energy_of_free_electrons_eV": 6.72, "least_unscreened_plasma_energy_over_polarisations_eV": 6.59, "polarisation_of_plasmon_and_onset": "none, as they are those of the mean ε", "lowest_plasmon_eV": null, "interband_onset_eV": null, "reflectance_percent": {"450 nm": 69, "550 nm": 69, "633 nm": 73, "650 nm": 74}, "permittivity_at_633_nm": {"ε1": -16, "ε2": 16}, "interband_ε2": {"0.5 eV": 51, "0.75 eV": 37, "1 eV": 34, "1.25 eV": 28, "1.5 eV": 23, "2 eV": 15, "3 eV": 6.9, "5 eV": 3.6}, "plasmonic_quality_−ε1/ε2_at_633_nm": 1.0, "colour_CIELAB": {"L*": 87, "a*": 2, "b*": 1, "C*": 2}, "sunlight_absorbed_by_an_opaque_piece_percent": 25, "daylight_through_a_10_nm_film_percent": 26, "width_of_hyperbolic_range_eV": 0.0, "absorption_of_a_small_sphere_in_water_um2_per_um3": {"400 to 700 nm": 18, "700 to 1350 nm": 3.3}, "mean_interband_ε2_from_800_to_2500_nm": 33}, "structure": {"cell": {"a": 6.59, "c": 4.253}, "sites": [["Ag", "8h", 0.1955, 0.3981, 0], ["Sn", "2a", 0, 0, 0]], "relaxed_in": "r²SCAN", "starting_structure": "a calculated one, made by putting other elements into a structure from the Materials Project or the Crystallography Open Database and relaxing it with the learned potential PET-OMat"}, "ground_state": {"method": "r²SCAN", "program": "dft", "energy_above_hull_meV_per_atom": 26, "magnetic_order": "none"}, "notes_on_the_results": {"notes": ["The DFT code found the electrons' ground state again for the spectrum, with its own PAW datasets, at the structure that an earlier build had relaxed. The spectrum's ε₁ includes, at each photon energy, the part from the empty bands above those that are summed, and from the atoms' cores where their datasets allow that.", "The free electrons' plasma energy is 6.72 eV (6.8 across c and 6.6 along c). The mean ε₁ first rises through zero at 8.60 eV, but with an ε₂ of 2.0 that is too damped to count as a plasmon. With such a loss a zero counts only if its width is under a fifth of its energy, and this one's width is more than that energy. The mean ε has no plasmon up to 22 eV.", "The mean ε₂ of the transitions between bands is already over 1 at 0.3 eV, the lowest energy that is looked at, so no onset is given.", "At 633 nm, depending on the polarisation, it reflects 74% across c and 72% along c, a contrast of 2 points.", "The absorption of a small sphere of it in water has no strong, clear peak between 0.5 and 5 eV, but rises to 111 μm² per μm³ by 5 eV. The sphere's plasmon needs ε₁ near −3.5 and a small ε₂."]}, "run_times": {"this_property": ["r²SCAN single point with independent-particle optics (5 atoms, 640 k-points, 29 empty bands, k·p interpolation between 320 of the k-points): 63 s on 16 vCPUs (Intel Xeon)."]}}